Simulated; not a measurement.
{"formula": "Ni4Pt5Ag", "space_group": "P4/mmm", "property": "magnetic ground state among collinear orders", "method": {"name": "r²SCAN", "program": "dft", "known_error": "On metals of V to Ni other than oxides and halides in our tests, it told rightly whether a magnet has a net moment or is an antiferromagnet in 82 of 96, made strong magnets' net moments 14% too large on average, and gave moments to 13 of 22 that have no magnetic order. Its competing phases and elements may have used any of our builds. Put on one zero, their energies agreed within 0.13 meV per atom in nine of ten, but about one magnetic run in fifty ended in another state."}, "notes": ["The moments are spins alone, and a site's is that within a sphere whose radius is about 0.4 of its atom's shortest bond.", "A label such as Ni1 counts that element's sites, in the structure's order.", "The values with spin–orbit coupling rest on a further run, with no atom moved and the spins started along c. All the others leave it out.", "Moments that are too large can reverse the polarisation's sign, as they do in iron.", "In our tests r²SCAN made most magnetic metals' net moments too large, a few by over half. A weak moment can be several times too large, and even a large one may not be real."], "caution": "Some of these results are doubtful; see the notes after them.", "structure": {"cell": {"a": 2.73, "c": 18.435}, "sites": [["Ni", "2g", 0, 0, 0.0957], ["Ni", "2g", 0, 0, 0.2884], ["Pt", "1c", 0.5, 0.5, 0], ["Pt", "2h", 0.5, 0.5, 0.1921], ["Pt", "2h", 0.5, 0.5, 0.382], ["Ag", "1b", 0, 0, 0.5]], "relaxed_in": "r²SCAN", "starting_structure": "a calculated one from the Alexandria database"}, "values": {"magnetic_order": "ferromagnetic", "kind_of_order_is_decided_in_this_method": false, "net_moment_μB_per_formula_unit": 5.41, "magnetisation_T": 0.46, "site_moments_μB": {"Ni1": 0.97, "Ni2": 1.03, "Pt1": 0.41, "Pt2": 0.41, "Pt3": 0.26}, "spin_polarisation_at_fermi_level_percent": -57, "with_spin_orbit": {"sizes_of_spin_moments_μB": {"Ni": 0.97, "Pt": {"from": 0.26, "to": 0.4}}, "net_spin_moment_μB_per_formula_unit": 5.26}, "without_it_on_the_same_k_points": {"sizes_of_spin_moments_μB": {"Ni": 1.01, "Pt": {"from": 0.27, "to": 0.42}}, "net_spin_moment_μB_per_formula_unit": 5.48}, "list_of_orders": [{"order": "parallel spins", "energy_meV_per_magnetic_atom": 0}, {"order": "spins opposed in none of the Ni1–Ni1 pairs at 3.53 Å, none of the Ni1–Ni2 pairs at 3.55 Å and all of the Ni2–Ni2 pairs at 7.80 Å", "energy_meV_per_magnetic_atom": 2.8}, {"order": "spins opposed in all of the Ni1–Ni1 pairs at 3.53 Å, none of the Ni1–Ni2 pairs at 3.55 Å and all of the Ni2–Ni2 pairs at 7.80 Å (0.4 μB on only 2/3 of the Pt)", "energy_meV_per_magnetic_atom": 21}]}, "ground_state": {"method": "r²SCAN", "program": "dft", "energy_above_hull_meV_per_atom": 16}, "notes_on_the_results": {"notes": ["By their coarse meshes of k-points, the list's energies can be several meV off.", "The polarisation is averaged over about 0.1 eV, and is negative since it favours the minority spin.", "The magnetic order is undecided, since the lowest states are too close to rank with confidence. One of them has opposed spins and no net moment, and the values are for another.", "This is the lowest state found from 39 collinear starts. The list's distances and energies, per Ni, are from rougher runs with fewer k-points, on the structure relaxed from parallel spins. With the full k-points, and relaxed only where that promised a gain, the best other state lies 2.1 meV per Ni higher. The list leaves out further states, from +28 up."]}}